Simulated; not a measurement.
{"formula": "Sr3SnO", "space_group": "Pm-3m", "property": "band gap", "method": {"name": "HSE06, without phonons or spin–orbit coupling, but for the values that name the coupling", "program": "dft"}, "notes": ["The change that spin–orbit coupling makes to the gap is from HSE06 made self-consistent with it.", "In our tests on 16 gaps under 4 eV, HSE06 with the coupling was 0.2 eV narrower than measured on average, and it can be 1 eV narrower in an ionic crystal."], "caution": "Some of these results are doubtful; see the notes after them.", "values": {"band_gap_eV": 0.16, "gap_type": "direct", "valence_top_at": "Γ", "conduction_bottom_at": "Γ", "least_direct_gap_eV": 0.16, "band_gap_with_spin_orbit_eV": 0.0}, "structure": {"cell": {"a": 5.122}, "sites": [["Sr", "3c", 0, 0.5, 0.5], ["Sn", "1a", 0, 0, 0], ["O", "1b", 0.5, 0.5, 0.5]], "relaxed_in": "r²SCAN+rVV10", "starting_structure": "a calculated one from the Materials Project"}, "ground_state": {"method": "r²SCAN+rVV10", "program": "dft", "energy_above_hull_meV_per_atom": 0, "band_gap_eV": 0.0, "band_gap_with_spin_orbit_eV": 0.0, "magnetic_order": "none"}, "notes_on_the_results": {"notes": ["With the coupling, any gap is under 0.05 eV.", "The remaining notes are on the crystal's structure and ground state.", "The ground state's bands, in r²SCAN+rVV10, touch or overlap only slightly, and that functional can close a real gap."], "on_the_method": {"known_error": "In our tests on 27 semiconductors to which it gave under 1 eV, HSE06 missed the measured gap by 0.2 eV on average."}}, "run_times": {"this_property": ["HSE06 single point (5 atoms, 108 k-points): 6 s on 16 vCPUs (AMD EPYC).", "HSE06 single point with band energies, 3 runs (5 atoms, 108 k-points, bands at 2 k-points): 17 to 47 s each on 16 vCPUs, summing to 83 s.", "HSE06+SOC single point with band energies (5 atoms, 108 k-points, bands at 1 k-point): 55 s on 16 vCPUs (AMD EPYC).", "Together these used 38 vCPU-minutes."]}}